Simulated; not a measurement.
{"formula": "Cu3PO4", "space_group": "P-43m", "property": "dielectric response", "method": {"name": "r²SCAN perturbation theory, at 0 K", "program": "dft", "known_error": "In our tests against measurements, in r²SCAN, electronic permittivities were typically 5% off (81 crystals)."}, "notes": ["HSE06, or a U, can also open a gap in a crystal that is really a metal, and an insulator's response then doesn't apply to it.", "The remaining notes are on the crystal's structure and ground state.", "r²SCAN binds monovalent Cu in oxides too weakly against divalent Cu and the metal, by about 0.1 eV for each Cu atom in our test against measurement. So it makes Cu₂O unstable against CuO and Cu, though the real one is stable.", "r²SCAN puts Cu's and Ag's filled d levels too high, so such a compound's gap is typically 0.8 to 1.5 eV too narrow, and can close."], "caution": "Some of these results are doubtful; see the notes after them.", "structure": {"cell": {"a": 4.471}, "sites": [["Cu", "3c", 0, 0.5, 0.5], ["P", "1a", 0, 0, 0], ["O", "4e", 0.1997, 0.1997, 0.1997]], "relaxed_in": "r²SCAN", "starting_structure": "a calculated one from the Open Quantum Materials Database"}, "values": {"static_permittivity": null, "electronic_permittivity": null, "ionic_permittivity": null, "refractive_index": null, "principal_refractive_indices": null, "birefringence": null, "reflectance_below_the_gap": null, "electronic_polarisability_Å3_per_formula_unit": null, "static_permittivity_tensor": null, "electronic_permittivity_tensor": null, "born_charges_e": null, "infrared_active_frequencies_cm-1": null, "permittivity_that_each_adds": null, "other_optical_frequencies_cm-1": null, "highest_polar_longitudinal_frequency_cm-1": null}, "ground_state": {"method": "r²SCAN", "program": "dft", "energy_above_hull_meV_per_atom": 172, "magnetic_order": "none"}, "notes_on_the_results": {"notes": ["No permittivity is given. In r²SCAN the crystal has no gap, so it screens a steady field completely.", "The crystal has no gap in r²SCAN, and a separate run found one of 1.16 eV in HSE06."]}}